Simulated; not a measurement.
{"formula": "Rb2Pb2USe6", "space_group": "C2/m", "property": "effective masses", "method": {"name": "r²SCAN+rVV10 without spin–orbit coupling or phonons, as the bare bands' conductivity masses, averaged over each edge's carriers at 300 K", "program": "The DFT code and BoltzTraP2 26.3.1"}, "notes": ["A carrier's mass is the harmonic mean over directions.", "The distance to the next band is the least at one k-point, among the states within 0.1 eV of the edge.", "A density-of-states mass gives the effective density of states at 300 K, and can lie under the conductivity mass where a band isn't parabolic.", "Values are capped at 50 mₑ. A heavier mass is only rough, and the interpolation's noise can make it far too light.", "In reality an actinide's 5f bands are much changed by spin–orbit coupling and by correlation, which are left out, so the figures for any edge that is made of them are only a rough guide.", "Coordinates of k are in the reciprocal axes of the conventional cell.", "The remaining notes are on the crystal's structure and ground state.", "Without spin–orbit coupling, the gap in r²SCAN+rVV10 of a compound of Pb, Bi or Po can be far wider than the real one, as it is in PbTe and Bi₂Te₃.", "With spin–orbit coupling a gap in r²SCAN+rVV10 is usually too narrow, so it needn't be nearer the real one than the gap without."], "caution": "Some of these results are doubtful; see the notes after them.", "values": {"electron_mass_mₑ": "over 50", "electron_masses_by_direction_mₑ": {"along a": "over 50", "along b": "over 50", "normal to the ab plane": "over 50"}, "electron_density_of_states_mass_mₑ": 30, "effective_density_of_conduction_states_at_300_K_per_cm3": 4.2e+21, "conduction_bottom_at": "zone-boundary point k = (0.5, 0.5, 0)", "distance_to_the_next_conduction_band_eV": 0.22, "hole_mass_mₑ": 1.1, "hole_masses_by_direction_mₑ": {"along b": 0.73, "along a": 0.81, "normal to the ab plane": 15}, "hole_density_of_states_mass_mₑ": 2.3, "effective_density_of_valence_states_at_300_K_per_cm3": 8.5e+19, "valence_top_at": "zone-boundary point k = (0, 0, 0.5)", "distance_to_the_next_valence_band_eV": 0.34}, "structure": {"cell": {"a": 7.479, "b": 12.741, "c": 8.306, "beta": 108.73}, "sites": [["Rb", "4g", 0, 0.1786, 0], ["Pb", "4h", 0, 0.3317, 0.5], ["U", "2c", 0, 0, 0.5], ["Se", "4i", 0.2244, 0, 0.3034], ["Se", "8j", 0.2219, 0.1493, 0.699]], "relaxed_in": "r²SCAN+rVV10", "starting_structure": "a calculated one from the Alexandria database"}, "ground_state": {"method": "r²SCAN+rVV10", "program": "dft", "energy_above_hull_meV_per_atom": 50, "magnetic_order": "none"}, "notes_on_the_results": {"notes": ["The conduction band comes within 0.02 eV of its bottom at the zone-boundary point k = (0, 0, 0.5) too.", "Electrons, whose edge lies at the zone-boundary point k = (0.5, 0.5, 0): 550 mₑ along a, 590 along b and 26000 normal to the ab plane, with a harmonic mean of 840. Their band comes within 0.02 eV of that edge at the zone-boundary point k = (0, 0, 0.5), where the gap counts as direct. Their density-of-states mass, with all bands and valleys, is 30.2 mₑ. At the edge's own wavevector, the next band lies 0.22 eV higher. Among the states within 0.1 eV of the edge, that vertical distance is no smaller.", "HSE06 puts a band edge in another valley, so the masses may differ from these.", "The gap of these bands, 0.85 eV, is well under HSE06's with spin–orbit coupling, 1.47, so their edges may be other states than the real ones, or have other shapes."], "on_the_method": {"known_error": "We have no test on bands as narrow as its electrons', whose masses depend strongly on the functional, and whose real carriers often hop as small polarons."}}, "run_times": {"this_property": ["r²SCAN+rVV10 single point with band energies, 5 runs (11 atoms, 63 k-points): from 12 s (bands at 55 k-points) to 56 s (bands at 320 k-points) on 16 vCPUs (Intel Xeon), summing to 3.0 min.", "r²SCAN+rVV10 single point with band energies (11 atoms, 63 k-points, bands at 1 k-point): 18 s on 4 vCPUs (Intel Xeon).", "BoltzTraP2, band interpolation and Boltzmann transport (11 atoms, 7 bands, 570 irreducible k-points): 7 s on 4 vCPUs (AMD EPYC).", "Together these used 50 vCPU-minutes."]}}